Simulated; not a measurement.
{"formula": "SrFe3(PO4)3", "space_group": "Imma", "property": "a calculation that gave no result", "of": {"calculation": "magnetocrystalline anisotropy", "settings": {"functional": "r2SCAN", "self-consistent": false}}, "method": {"name": "magnetocrystalline anisotropy, for the crystal as relaxed in r²SCAN+U (U = 2.5 eV on Fe)", "program": "dft"}, "notes": ["The remaining notes are on the crystal's structure and ground state.", "In our tests on oxides, the gap in r²SCAN with a U missed measured ones by 0.5 eV on average, and was about as often too wide as too narrow.", "r²SCAN+U can choose the wrong magnetic order, or give one to a crystal that really has none."], "structure": {"cell": {"a": 10.484, "b": 13.47, "c": 6.542}, "sites": [["Sr", "4e", 0, 0.25, 0.4002], ["Fe", "4a", 0, 0, 0], ["Fe", "8g", 0.25, 0.6321, 0.25], ["P", "4e", 0, 0.25, 0.9052], ["P", "8g", 0.25, 0.0733, 0.25], ["O", "8h", 0, 0.1574, 0.0417], ["O", "8i", 0.1164, 0.25, 0.76], ["O", "16j", 0.1386, 0.0012, 0.796], ["O", "16j", 0.2103, 0.1363, 0.4329]], "relaxed_in": "r²SCAN+U (U = 2.5 eV on Fe)", "starting_structure": "a measured one from the Crystallography Open Database"}, "ground_state": {"method": "r²SCAN+U", "program": "dft", "energy_above_hull_meV_per_atom": 0, "magnetic_order": "antiferromagnetic"}, "notes_on_the_results": {"notes": ["The anisotropy is not settled, since the spins' response to spin–orbit coupling comes out unstable. An unstable response may be the method's fault, or the calculated collinear order may be no minimum."]}, "run_times": {"this_calculation": ["r²SCAN single point with force-theorem magnetic anisotropy, stopped by an error, 3 runs (76 atoms, 16 k-points, spin-polarised): 5.7 to 13 min each on 16 vCPUs (AMD EPYC), summing to 25 min."]}}